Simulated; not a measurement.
{"formula": "YV2Ir2", "space_group": "I4/mmm", "property": "relaxed structure and formation energy", "method": {"name": "r²SCAN", "program": "dft", "known_error": "On magnetic metals in our tests, it missed measured formation enthalpies by 0.08 eV per atom and volumes by 2% on average. Its competing phases and elements may have used any of our builds. Put on one zero, their energies agreed within 0.13 meV per atom in nine of ten, but about one magnetic run in fifty ended in another state."}, "notes": ["A learned potential took the relaxation's first steps, and DFT finished it. No distortion of lower symmetry was looked for, except any that an order of spins or orbitals brings, so the crystal may be unstable against one.", "The values with spin–orbit coupling rest on a further run, with no atom moved and the spins started along c. All the others leave it out.", "The hull is built from a list of measured and predicted phases of these elements, in the same method. Most of those were relaxed by a learned potential and then loosely by DFT, which in a few left the potential's cell as it was.", "In our tests the cohesive energies of 22 transition metals missed by 0.4 eV per atom on average, and a compound carries its elements' errors in proportion.", "The states at the Fermi level are averaged over about 0.1 eV.", "The formation energy is relative to hcp Y (ferromagnetic in r²SCAN, unlike the real metal; the moments lower that metal by about 40 meV per Y atom), bcc V and fcc Ir.", "Our list of phases has no other structure of this formula, so none was compared."], "caution": "Some of these results are doubtful; see the notes after them.", "structure": {"cell": {"a": 4.192, "c": 10.237}, "sites": [["Y", "2a", 0, 0, 0], ["V", "4d", 0, 0.5, 0.25], ["Ir", "4e", 0, 0, 0.3729]], "relaxed_in": "r²SCAN", "before_relaxation": {"source": "a guess, made by putting other elements into a known structure and scaling its cell", "space_group": "I4/mmm", "cell": {"a": 4.231, "c": 10.106}, "sites": [["Y", "2a", 0, 0, 0], ["V", "4d", 0, 0.5, 0.25], ["Ir", "4e", 0, 0, 0.3762]]}}, "values": {"formation_energy_eV_per_atom": -0.664, "energy_above_hull_meV_per_atom": 89, "cohesive_energy_eV_per_atom": 6.21, "band_gap_eV": 0.0, "states_at_fermi_level_per_eV_per_atom": 0.5, "unenhanced_sommerfeld_coefficient_mJ_per_K2_per_mol_of_atoms": 1.19, "density_g_per_cm3": 10.62, "volume_Å3_per_atom": 17.99, "magnetic_order": "antiferromagnetic", "kind_of_order_is_decided_in_this_method": true, "net_moment_μB_per_formula_unit": 0.0, "formation_energy_with_spin_orbit_eV_per_atom": -0.668, "band_gap_with_spin_orbit_eV": 0.0, "states_at_fermi_level_with_spin_orbit_per_eV_per_atom": 0.54, "dimensions_of_bonding": 3, "is_polar": false, "nearest_neighbours_Å": {"V–Ir": 2.44, "Y–Ir": 3.24}, "neighbours": {"Y": "8 Ir at 3.24 Å and 8 V at 3.31 Å", "V": "4 Ir at 2.44 Å, 4 V at 2.96 Å and 4 Y at 3.31 Å [distorted cuboctahedron]", "Ir": "4 V at 2.44 Å, 1 Ir at 2.60 Å and 4 Y at 3.24 Å"}, "lowest_mixture_of_other_formulas": [{"formula": "Y2VIr3", "space_group": "R-3m", "share_of_atoms": 0.6, "formation_energy_eV_per_atom": -0.88, "structure_is_by_analogy": true}, {"formula": "V3Ir", "space_group": "Pm-3n", "share_of_atoms": 0.4, "formation_energy_eV_per_atom": -0.563, "structure_is_from": "the Materials Project"}], "energy_above_that_mixture_meV_per_atom": 89}, "notes_on_the_results": {"notes": ["Only some starts reach its moments, and DFT often gives such a metal moments that the real one lacks, so this one's may not be real."]}, "run_times": {"relaxation_and_ground_state": ["The learned potential PET-OMat, first guess at the structure, which DFT may not use (5 atoms): 9 s on 4 vCPUs (Intel Xeon).", "r²SCAN single point, 13 runs: from 6 s (5 atoms, 512 k-points, light settings) to 33 s (10 atoms, 486 k-points, spin-polarised) on 4 vCPUs (AMD EPYC), summing to 3.3 min.", "r²SCAN single point, 2 runs (10 atoms, 256 k-points, spin-polarised, light settings): 14 to 15 s each on 16 vCPUs (AMD EPYC).", "r²SCAN relaxation, 3 runs (spin-polarised, 5 steps): from 8 s (5 atoms, 512 k-points) to 17 s (10 atoms, 256 k-points) on 16 vCPUs (AMD EPYC), summing to 35 s.", "r²SCAN relaxation, 3 runs (5 atoms): from 16 s (972 k-points, 4 steps) to 22 s (400 k-points, spin-polarised, 5 steps) on 4 vCPUs (AMD EPYC), summing to 59 s.", "r²SCAN single point with band energies (10 atoms, 486 k-points, bands at 126 k-points, spin-polarised): 20 s on 16 vCPUs (AMD EPYC).", "r²SCAN single point with density of states (10 atoms, 147 k-points, 1,176-point k-mesh for the density of states, spin-polarised): 15 s on 16 vCPUs (AMD EPYC).", "r²SCAN+SOC single point with density of states (10 atoms, 147 k-points, 1,176-point k-mesh for the density of states): 46 s on 16 vCPUs (AMD EPYC).", "Together these used 56 vCPU-minutes."]}}